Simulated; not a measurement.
{"series": "Loss of Cl from MnClₙ as a radical, in the gas", "what_changes": "the number of ligands, n", "about": "These values are gathered from the members' own records, and the series may have further members that aren't given here. A pair of members is compared in the methods that have both. The methods disagree on it if two put it in opposite orders, each by more than any stated margin, and it's otherwise too close to tell if one is within that margin. Signs are counted likewise. A percentage is null where the mean size is within the margin. Agreement between methods doesn't show that they're right.", "quantities": [{"quantity": "the reaction's enthalpy at 298 K, in kJ/mol", "methods_and_checks": ["Single points, in Gaussian bases, on PBE0-D3(BJ) structures, with shared vibrational and spin–orbit terms. CCSD(T) is in a triple-zeta basis, with MP2's correction to quadruple zeta. A member may never have been made. The check that follows covers only the members that are marked as within it. On 30 measured transition metals' bond enthalpies (nearly all to F, Cl or methyl, and none of them to Zr or Hf), ωB97M-V is off by a mean of 18 kJ/mol (4.8%), and passes the marks that were set beforehand."], "members": [{"member": "MnCl3", "note": "It's within the check. CCSD(T) is unsure for MnCl3, whose T1 diagnostic is 0.046.", "ωB97M-V": 159.8, "PBE0-D3(BJ)": 172.3, "r²SCAN-D4": 219.5, "ωB97M(2)": 171.8, "CCSD(T)": 152.4}, {"member": "MnCl2", "note": "It's within the check.", "ωB97M-V": 447.6, "PBE0-D3(BJ)": 436.4, "r²SCAN-D4": 439.6, "ωB97M(2)": 434.2, "CCSD(T)": 432.7}, {"member": "MnCl", "note": "It's within the check.", "ωB97M-V": 327.8, "PBE0-D3(BJ)": 368.2, "r²SCAN-D4": 399.7, "ωB97M(2)": 347.8, "CCSD(T)": 333.4}], "agreement": {"margin": 4.0, "all methods": {"on_each_member's_sign": {"agree": 3, "disagree": 0}, "on_each_pair's_order": {"agree": 3, "disagree": 0}}, "PBE0-D3(BJ) against ωB97M-V": {"on_each_member's_sign": {"agree": 3, "disagree": 0}, "on_each_pair's_order": {"agree": 3, "disagree": 0}, "mean_difference": 13.9, "mean_absolute_difference_as_percent_of_the_mean_size": 6.9, "mean_absolute_difference_in_changes_between_members_as_percent_of_their_mean_size": 17.9}, "r²SCAN-D4 against ωB97M-V": {"on_each_member's_sign": {"agree": 3, "disagree": 0}, "on_each_pair's_order": {"agree": 3, "disagree": 0}, "mean_difference": 41.2, "mean_absolute_difference_as_percent_of_the_mean_size": 14.9, "mean_absolute_difference_in_changes_between_members_as_percent_of_their_mean_size": 27.8}, "ωB97M(2) against ωB97M-V": {"on_each_member's_sign": {"agree": 3, "disagree": 0}, "on_each_pair's_order": {"agree": 3, "disagree": 0}, "mean_difference": 6.2, "mean_absolute_difference_as_percent_of_the_mean_size": 4.9, "mean_absolute_difference_in_changes_between_members_as_percent_of_their_mean_size": 11.6}, "CCSD(T) against ωB97M-V": {"on_each_member's_sign": {"agree": 3, "disagree": 0}, "on_each_pair's_order": {"agree": 3, "disagree": 0}, "mean_difference": -5.57, "mean_absolute_difference_as_percent_of_the_mean_size": 3.0, "mean_absolute_difference_in_changes_between_members_as_percent_of_their_mean_size": 7.1}}}, {"quantity": "the length of the bond that breaks, in Å", "methods_and_checks": ["Relaxed in PBE0-D3(BJ), in the DFT code. On 33 measured gas-phase bond lengths, PBE0-D3(BJ) is off by a mean of 0.009 Å (0.5%), and passes the marks that were set beforehand."], "members": [{"member": "MnCl3", "PBE0-D3(BJ)": 2.136}, {"member": "MnCl2", "PBE0-D3(BJ)": 2.174}, {"member": "MnCl", "PBE0-D3(BJ)": 2.233}]}]}